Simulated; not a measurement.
{"formula": "Ca2PdF6", "space_group": "Cmce", "property": "relaxed structure and formation energy", "method": {"name": "r²SCAN", "program": "dft", "known_error": "On oxides and halides in our tests, it missed measured formation enthalpies by 0.07 eV per atom and volumes by 1% on average. Its competing phases and elements may have used one too. Put on one zero, their energies agreed within 0.13 meV per atom in nine of ten, but about one magnetic run in fifty ended in another state."}, "notes": ["A learned potential took the relaxation's first steps, and DFT finished it. No distortion of lower symmetry was looked for, except any that an order of spins or orbitals brings, so the crystal may be unstable against one.", "The hull is built from a list of measured and predicted phases of these elements, in the same method. Most of those were relaxed by a learned potential and then loosely by DFT, which in a few left the potential's cell as it was.", "In our tests the cohesive energies of 22 transition metals missed by 0.4 eV per atom on average, and a compound carries its elements' errors in proportion.", "A label such as F1 counts that element's sites, in the structure's order.", "The formation energy is relative to fcc Ca, fcc Pd (ferromagnetic in r²SCAN, unlike the real metal; the moments lower that metal by about 10 meV per Pd atom) and F₂ molecules.", "Our list of phases has no other structure of this formula, so none was compared.", "In our tests on compounds of Rh, Ir, Pd, Pt or Au with oxygen or a halogen, the gap in r²SCAN was typically 30 to 50% narrower than HSE06's, which may itself be too wide."], "values": {"formation_energy_eV_per_atom": -3.291, "energy_above_hull_meV_per_atom": 10, "cohesive_energy_eV_per_atom": 4.8, "band_gap_eV": 1.84, "gap_is_direct": false, "least_direct_gap_eV": 1.86, "density_g_per_cm3": 4.12, "volume_Å3_per_atom": 13.46, "magnetic_order": "none", "dimensions_of_bonding": 3, "is_polar": false, "nearest_neighbours_Å": {"Pd–F": 1.99, "Ca–F": 2.31}, "neighbours": {"Ca": "8 F at 2.31 to 2.40 Å", "Pd": "4 F at 1.99 Å [PdF₄ square, angles 86 to 94°]", "F1": "4 Ca (2 at 2.31 and 2 at 2.40 Å)", "F2": "1 Pd at 1.99 Å and 2 Ca at 2.37 and 2.38 Å"}, "shortest_distances_of_other_pairs_Å": {"Ca–Ca": 3.83, "Ca–Pd": 3.84, "Pd–Pd": 3.88}, "lowest_mixture_of_other_formulas": [{"formula": "CaF2", "space_group": "Fm-3m", "share_of_atoms": 0.667, "formation_energy_eV_per_atom": -4.245, "structure_is_from": "the Materials Project"}, {"formula": "PdF2", "space_group": "Pa-3", "share_of_atoms": 0.333, "formation_energy_eV_per_atom": -1.412, "structure_is_from": "the Materials Project"}], "energy_above_that_mixture_meV_per_atom": 10}, "structure": {"cell": {"a": 16.101, "b": 5.49, "c": 5.481}, "sites": [["Ca", "8d", 0.3332, 0, 0], ["Pd", "4a", 0, 0, 0], ["F", "8e", 0.25, 0.2357, 0.25], ["F", "16g", 0.0902, 0.1743, 0.8245]], "relaxed_in": "r²SCAN", "before_relaxation": {"source": "a guess, made by putting other elements into another crystal's structure, and relaxing or resizing it with learned potentials", "space_group": "Cmce", "cell": {"a": 16.059, "b": 5.507, "c": 5.487}, "sites": [["Ca", "8d", 0.3331, 0, 0], ["Pd", "4a", 0, 0, 0], ["F", "8e", 0.25, 0.2378, 0.25], ["F", "16g", 0.0897, 0.1747, 0.8239]]}}, "notes_on_the_results": {"notes": ["Through its 8 F, Ca shares edges with 8 Ca, and corners with 4 Pd. Through its 4 F, Pd shares corners with 8 Ca.", "The PdF₂ in the mixture lies 2 meV per atom below its usual form, which is in space group P4_2/mnm (COD 2310524).", "The relaxed crystal is itself among the listed phases, one built by analogy with a form of Ba₂PdF₆.", "No moments survive from a start with parallel spins.", "The band gap is indirect, from Γ to a point near k = (0, 0.52, 0.08). The least direct gap lies at a point near k = (0, 0.49, 0). Here k is in the reciprocal axes of the conventional cell."]}, "run_times": {"relaxation_and_ground_state": ["The learned potential PET-MAD, first guess at the structure, which DFT may not use (18 atoms): 16 s on 4 vCPUs (AMD EPYC).", "r²SCAN single point, 2 runs (18 atoms): 14 s (36 k-points, spin-polarised) and 20 s (200 k-points) on 4 vCPUs (AMD EPYC).", "r²SCAN relaxation (18 atoms, 36 k-points, 5 steps): 14 s on 4 vCPUs (AMD EPYC).", "r²SCAN single point with band energies (18 atoms, 36 k-points, bands at 73 k-points): 13 s on 16 vCPUs (AMD EPYC).", "r²SCAN single point with band energies (18 atoms, 36 k-points, bands at 34 k-points): 22 s on 4 vCPUs (AMD EPYC).", "Together these used 9.2 vCPU-minutes."]}}